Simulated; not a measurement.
{"formula": "CaAgF6", "space_group": "P-1", "property": "effective masses", "method": {"name": "r²SCAN without spin–orbit coupling or phonons, as the bare bands' conductivity masses, averaged over each edge's carriers at 300 K", "program": "The DFT code and BoltzTraP2 26.3.1"}, "notes": ["A carrier's mass is the harmonic mean over directions.", "The distance to the next band is the least at one k-point, among the states within 0.1 eV of the edge.", "The moments are held in their order, which a real crystal may have lost at 300 K. Another order, even of nearly the same energy, can halve or double a heavy mass.", "The remaining notes are on the crystal's structure and ground state.", "r²SCAN can choose the wrong magnetic order, or give one to a crystal that really has none."], "caution": "Some of these results are doubtful; see the notes after them.", "structure": {"cell": {"a": 4.275, "b": 5.559, "c": 5.258, "alpha": 97.32, "beta": 101.73, "gamma": 111.82}, "sites": [["Ag", "1a", 0, 0, 0], ["Ca", "1g", 0, 0.5, 0.5], ["F", "2i", 0.2595, 0.9462, 0.7589], ["F", "2i", 0.0771, 0.7378, 0.1805], ["F", "2i", 0.38, 0.3412, 0.2926]], "relaxed_in": "r²SCAN", "starting_structure": "a calculated one from the Alexandria database"}, "values": {"electron_mass_mₑ": 8.2, "electron_masses_by_direction_mₑ": {"at 10° from [111]": 5.1, "at 7° from [01−1]": 6.7, "at 21° from a": 48}, "electron_density_of_states_mass_mₑ": 13, "effective_density_of_conduction_states_at_300_K_per_cm3": 1.2e+21, "distance_to_the_next_conduction_band_of_its_spin_eV": 0.0, "hole_mass_mₑ": 1.7, "hole_masses_by_direction_mₑ": {"along [111]": 0.6, "at 14° from [1−11]": 14, "at 21° from [10−1]": 33}, "hole_density_of_states_mass_mₑ": 6.8, "effective_density_of_valence_states_at_300_K_per_cm3": 4.5e+20, "distance_to_the_next_valence_band_of_its_spin_eV": 0.92}, "ground_state": {"method": "r²SCAN", "program": "dft", "energy_above_hull_meV_per_atom": 37, "magnetic_order": "antiferromagnetic"}, "notes_on_the_results": {"notes": ["The gap of these bands, 0.90 eV, is well under HSE06's, 2.20, so their edges may be other states than the real ones, or have other shapes.", "The magnetic cell is twice as large as the crystal's primitive cell. That folds the bands, so the next band can be the same one, brought from another wavevector.", "The remaining notes are on the crystal's structure and ground state.", "The crystal's relaxation moved far from the starting structure.", "Without a U, the gap in r²SCAN of a compound with moments on an open d shell can be several times too narrow."], "on_the_method": {"known_error": "We have no test on magnets or on bands as narrow as its electrons', whose masses depend strongly on the functional, and whose real carriers often hop as small polarons."}}, "run_times": {"this_property": ["r²SCAN single point with band energies, 5 runs (16 atoms, 180 k-points, spin-polarised): from 33 s (bands at 293 k-points) to 61 s (bands at 320 k-points) on 16 vCPUs (AMD EPYC), summing to 3.5 min.", "BoltzTraP2, band interpolation and Boltzmann transport (16 atoms, 8 bands, 666 irreducible k-points): 19 s on 4 vCPUs (AMD EPYC).", "Together these used 57 vCPU-minutes."]}}